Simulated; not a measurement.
{"formula": "NaAg2SnF8", "space_group": "P2/m", "property": "orbital make-up of the electronic states", "method": {"name": "r²SCAN+rVV10, with Löwdin's projections of the states", "program": "our DFT code", "known_error": "In our tests on 61 crystals, our DFT code and VASP agreed within 0.05 eV on a centre and 1 point on a share nine times in ten, but another choice of orbitals often changes a share by 10 to 60% of itself, and typically moves a centre by 0.1 eV, or by 0.3 for an early metal's d and 0.7 for a metal's p."}, "notes": ["Our DFT code projects the states on free atoms' orbitals, made orthogonal by Löwdin's method, and our own script averages over energy, so counts and shares are approximate.", "A shell's centre is the mean energy of the middle 80% of its filled states, over all its element's atoms, and its marks are the means around their 10% and 90% points. Its count includes its share of the bonds, so a formally empty shell has one too.", "What a shell has below the lowest energy that is counted, as in the 2s bands of N, O and F, is left out, so its count can be short.", "Energies are from the valence-band top, and states are counted down to −12 eV, or −17 for Sn 5s. A shell may have gaps between its marks, so its centre is a mean and needn't be a level. Weight in a distant band can pull a mark far out, and the centre too.", "The shares of the highest filled and the lowest empty state are means over any states that are degenerate with them. Those within 0.3 eV can differ, since a flatter band nearby can outweigh that state.", "The rest of the states lies in shells that aren't named, such as most elements' outer s, or in no orbital, as between the atoms. Most metals' empty p shells aren't projected on, so their neighbours' counts and shares take in part of that weight.", "These states are calculated without spin–orbit coupling, which would split Sn 5p.", "The remaining notes are on the crystal's structure and ground state.", "r²SCAN+rVV10 can choose the wrong magnetic order, or give one to a crystal that really has none."], "caution": "The crystal's structure or ground state is in some doubt; see the notes after the results.", "values": {"filled_shells": {"Ag 4d": {"electrons_per_atom": 9.6, "centre_eV": -1.71, "lower_mark_eV": -4.2, "upper_mark_eV": -0.6}, "Sn 5s": {"electrons_per_atom": 0.5, "centre_eV": -8.1, "lower_mark_eV": -8.2, "upper_mark_eV": -7.0}, "Sn 5p": {"electrons_per_atom": 0.7, "centre_eV": -5.73, "lower_mark_eV": -6.4, "upper_mark_eV": -3.9}, "F 2p": {"electrons_per_atom": 5.6, "centre_eV": -4.07, "lower_mark_eV": -5.9, "upper_mark_eV": -2.2}}, "shares_within_0.3_eV_of_the_valence_band_top_percent": {"Ag 4d": 69, "F 2p": 29, "the rest": 2}, "shares_within_0.3_eV_of_the_conduction_band_bottom_percent": {"Ag 4d": 63, "F 2p": 35, "the rest": 1}, "shares_of_the_highest_filled_state_percent": {"Ag 4d": 68, "F 2p": 30, "the rest": 2}, "shares_of_the_lowest_empty_state_percent": {"Ag 4d": 63, "F 2p": 35, "Sn 5s": 1, "the rest": 2}}, "structure": {"cell": {"a": 4.796, "b": 7.002, "c": 5.258, "beta": 96.38}, "sites": [["Na", "1a", 0, 0, 0], ["Ag", "2l", 0.5, 0.2464, 0.5], ["Sn", "1b", 0, 0.5, 0], ["F", "2m", 0.3851, 0, 0.2637], ["F", "2n", 0.364, 0.5, 0.2301], ["F", "4o", 0.1212, 0.2929, 0.7858]], "relaxed_in": "r²SCAN+rVV10", "starting_structure": "a calculated one from the Alexandria database"}, "ground_state": {"method": "r²SCAN+rVV10", "program": "our DFT code", "energy_above_hull_meV_per_atom": 51, "magnetic_order": "antiferromagnetic"}, "notes_on_the_results": {"notes": ["The remaining notes are on the crystal's structure and ground state.", "The crystal's relaxation moved far from the starting structure.", "Where a spin is spread over several atoms, as here, the gap in r²SCAN+rVV10 was typically about half of HSE06's in our tests."]}, "run_times": {"this_property": ["Our DFT code, r²SCAN+rVV10 single point with density of states (24 atoms, 5×5×5 k-mesh, 9×9×9 k-mesh for the density of states, spin-polarised): 2.3 min on 16 vCPUs (Intel Xeon)."]}}